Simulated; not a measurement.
{"formula": "Ba7Ag2Au2", "space_group": "Imm2", "property": "electric field gradients and quadrupole couplings", "method": {"name": "r²SCAN", "program": "dft", "known_error": "These runs use the DFT code's usual PAW data, as the ground state did."}, "notes": ["The gradients are for atoms at rest. Vzz is the tensor's principal value of largest size. A coupling is the size of eQVzz/h, for the isotope's tabulated quadrupole moment Q (Stone, IAEA, INDC(NDS)-0833, 2021). A site's number counts its element's sites in the structure's order.", "Spin–orbit coupling is left out, which can move the gradients at and beside Au. In our tests it moved some heavy elements' by next to nothing, and Bi's in Bi₂Se₃ by over half.", "The gradients are those of the magnetic state, whose order, uneven filling of the orbitals or slight distortion can give a site a gradient or an asymmetry that the structure's symmetry forbids. Where it makes a site's atoms differ, the largest is given. An NQR line leaves out the hyperfine field of that order, which would split it."], "caution": "Some of these results are doubtful; see the notes after them.", "structure": {"cell": {"a": 4.525, "b": 18.337, "c": 11.184}, "sites": [["Ba", "2a", 0, 0, 0], ["Ba", "4d", 0, 0.1138, 0.3808], ["Ba", "4d", 0, 0.3043, 0.5811], ["Ba", "4d", 0, 0.3719, 0.2321], ["Ag", "2a", 0, 0, 0.6384], ["Ag", "2b", 0, 0.5, 0.7231], ["Au", "4d", 0, 0.2433, 0.8711]], "relaxed_in": "r²SCAN", "starting_structure": "a calculated one from the Alexandria database"}, "values": {"sites": {"Ba1": {"Vzz_1e21_V_per_m2": 3.63, "asymmetry": 0.08, "isotope": "137Ba", "quadrupole_coupling_size_MHz": 20.7, "highest_NQR_line_MHz": 10.4}, "Ba2": {"Vzz_1e21_V_per_m2": 3.22, "asymmetry": 0.1, "isotope": "137Ba", "quadrupole_coupling_size_MHz": 18.4, "highest_NQR_line_MHz": 9.21}, "Ba3": {"Vzz_1e21_V_per_m2": 3.8, "asymmetry": 0.98, "isotope": "137Ba", "quadrupole_coupling_size_MHz": 21.7, "highest_NQR_line_MHz": 12.5}, "Ba4": {"Vzz_1e21_V_per_m2": 8.09, "asymmetry": 0.09, "isotope": "137Ba", "quadrupole_coupling_size_MHz": 46.2, "highest_NQR_line_MHz": 23.1}, "Ag1": {"Vzz_1e21_V_per_m2": -3.22, "asymmetry": 0.53}, "Ag2": {"Vzz_1e21_V_per_m2": -4.58, "asymmetry": 0.1}, "Au": {"Vzz_1e21_V_per_m2": -10.6, "asymmetry": 0.69, "Vzz_axis": "at 90° to its shortest bond (to Ba)", "isotope": "197Au", "quadrupole_coupling_size_MHz": 141, "highest_NQR_line_MHz": 75.6}}}, "ground_state": {"method": "r²SCAN", "program": "dft", "energy_above_hull_meV_per_atom": 42, "magnetic_order": "antiferromagnetic", "kind_of_order_is_decided_in_this_method": false}, "notes_on_the_results": {"notes": ["The gradient at Au is less sure than the known error says. Those of linear gold(I) were 11 to 38% too small, and those of square-planar gold(III) up to 1.9 mm/s off, most of all where the measured one is near zero.", "At Ba1, Ba2, Ba3, Ba4, Ag1 and Ag2, a coarser mesh of k-points may change the gradient by up to a quarter, or by 0.04 × 10²¹ V/m² where it is small.", "Where the asymmetry is near 1, Vzz's sign and axis say little.", "The remaining notes are on the crystal's structure and ground state.", "The magnetic order is undecided, since the lowest states are too close to rank with confidence. Only some starts reach its moments, and DFT often gives such a metal moments that the real one lacks, so this one's may not be real."]}, "run_times": {"this_property": ["r²SCAN single point with electric field gradients (22 atoms, 210 k-points, spin-polarised): 8.8 min on 16 vCPUs (Intel Xeon).", "r²SCAN single point with electric field gradients on a coarser k-mesh as a check (22 atoms, 96 k-points, spin-polarised): 5.4 min on 16 vCPUs (Intel Xeon).", "Together these used 3.8 vCPU-hours."]}}